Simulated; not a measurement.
{"formula": "LaMg8Ir4", "space_group": "I4/mmm", "property": "optical response and colour of a metal", "method": {"name": "r²SCAN", "program": "dft", "known_error": "In our tests on 21 metals, its reflectance near 633 nm missed the measured one by 4 percentage points in the median, but by 19 to 28 in copper, TiN and AuAl₂, and in an earlier test by 38 in VN."}, "notes": ["The spectrum is that of independent particles, without local fields or spin–orbit coupling. The free electrons' damping isn't calculated, but taken as 0.1 eV. The transitions between bands are smeared by 0.1 eV, and their lifetimes, which would smooth peaks and dips, are left out.", "A reflectance is a flat surface's at normal incidence, and the colour is that of its mirror reflection in daylight. They and ε are means over polarisations. The film is free-standing and has that mean ε, and the sunlight is AM1.5G. The sphere is far smaller than the wavelength, and a value for a range is a mean over photon energy.", "r²SCAN misplaces the f levels of La, so the transitions from or to them are unreliable.", "The lowest plasmon is taken as the first energy at which ε₁ rises through zero with an ε₂ under 2, or under 5 if that zero is sharp. The strongest peak of energy loss can lie far higher. Over 8 eV ε₁ often grazes zero, so the plasmon can be many eV wide, and another zero could have counted. Its energy hasn't been tested against measurement."], "structure": {"cell": {"a": 9.179, "c": 5.712}, "sites": [["La", "2a", 0, 0, 0], ["Mg", "8i", 0.3338, 0, 0], ["Mg", "8j", 0.2743, 0.5, 0], ["Ir", "8f", 0.25, 0.25, 0.25]], "relaxed_in": "r²SCAN", "starting_structure": "a calculated one from the Alexandria database"}, "values": {"unscreened_plasma_energy_of_free_electrons_eV": 3.98, "least_unscreened_plasma_energy_over_polarisations_eV": 3.1, "polarisation_of_plasmon_and_onset": "across c", "lowest_plasmon_eV": 11.65, "interband_onset_eV": null, "reflectance_percent": {"450 nm": 46, "550 nm": 49, "633 nm": 47, "650 nm": 48}, "permittivity_at_633_nm": {"ε1": -0.86, "ε2": 12}, "interband_ε2": {"0.5 eV": 76, "0.75 eV": 51, "1 eV": 37, "1.25 eV": 22, "1.5 eV": 14, "2 eV": 12, "3 eV": 11, "5 eV": 5.6}, "plasmonic_quality_−ε1/ε2_at_633_nm": 0.07, "colour_CIELAB": {"L*": 75, "a*": -2, "b*": 1, "C*": 2}, "sunlight_absorbed_by_an_opaque_piece_percent": 41, "daylight_through_a_10_nm_film_percent": 33, "width_of_hyperbolic_range_eV": 0.0, "absorption_of_a_small_sphere_in_water_um2_per_um3": {"400 to 700 nm": 21, "700 to 1350 nm": 7.1}, "mean_interband_ε2_from_800_to_2500_nm": 37}, "ground_state": {"method": "r²SCAN", "program": "dft", "energy_above_hull_meV_per_atom": 86, "magnetic_order": "none"}, "notes_on_the_results": {"notes": ["The free electrons' plasma energy is 3.98 eV (4.4 across c and 3.1 along c). The plasmon is given for light polarised across c, where the crystal conducts best. With the transitions between bands, the lowest plasmon lies at 11.65 eV, where that polarisation's ε₁ rises through zero and ε₂, with the free electrons' part, is 1.6.", "For light polarised across c, the ε₂ of the transitions between bands is already over 1 at 0.3 eV, the lowest energy that is looked at, so no onset is given. A clear window, in which it stays under 1 just above the plasmon, is looked for only where the plasmon lies under 5 eV.", "At 633 nm, by axis, ε is −2.8 + 12i across c and 2.9 + 11i along c. Depending on the polarisation, it reflects 51% across c and 39% along c, a contrast of 11 points by the unrounded values.", "The absorption of a small sphere of it in water has no strong, clear peak between 0.5 and 5 eV, but rises to 100 μm² per μm³ by 5 eV. The sphere's plasmon needs ε₁ near −3.5 and a small ε₂.", "From 1.75 eV to 3.88 eV, ε₁ is negative for one polarisation and positive for another, and that is the widest of several such stretches. But to count as hyperbolic it has to be larger in size than ε₂ in both, and no such range is 0.05 eV wide. Within that stretch it comes nearest at 1.93 eV, where ε is −3.3 + 12i across c and 2.8 + 11i along c.", "The remaining notes are on the crystal's structure and ground state.", "Spin–orbit coupling takes the ground state's density of states at the Fermi level from 0.46 to 0.57 per eV per atom."]}, "run_times": {"this_property": ["r²SCAN single point with independent-particle optics (13 atoms, 256 k-points, 128-point k-mesh for the optics, 183 bands, k·p interpolation between the k-points): 4.1 min on 4 vCPUs (Intel Xeon)."]}}